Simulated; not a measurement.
{"formula": "Tl3Cr2PaSe6", "space_group": "C2/m", "property": "band gap", "method": {"name": "HSE06, without phonons or spin–orbit coupling", "program": "dft", "known_error": "In our tests HSE06 and r²SCAN disagreed on which magnets are half-metals, as on Co₂MnSi and Co₂FeSi, and we have no test of one spin's gap against measurement."}, "notes": ["HSE06 exaggerates a metal's splitting of the spins, and can make a half-metal of one that really has no such gap, or no moments.", "The calculation keeps the crystal's symmetry, so it could miss a gap that needs orbitals or charges to order, or atoms to pair.", "The remaining notes are on the crystal's structure and ground state.", "Few compounds of Pa have been made, so a missing competing phase is likelier than usual.", "A partly filled 5f shell has several states in r²SCAN, and a calculation can end in one that is up to 0.1 eV per atom above the lowest, with another gap and another ranking of the magnetic orders.", "r²SCAN puts the filled 5f levels of protactinium too high and the empty ones too low, which can close a gap, and then makes its magnetic order unreliable.", "Without a U, r²SCAN+rVV10 can turn an insulating sulfide or selenide with moments into a metal, as r²SCAN did GaV₄S₈ in our tests, though most such metals had no gap in HSE06 either.", "r²SCAN+rVV10 can give a metal moments that are too large, or that the real one lacks, and can choose the wrong order.", "r²SCAN puts the magnetic metals Cr, Fe and Co too low in energy beside many of their compounds, so this crystal's energy above the hull may be too high."], "caution": "The crystal's structure or ground state is in some doubt; see the notes after the results.", "structure": {"cell": {"a": 6.687, "b": 11.553, "c": 8.206, "beta": 105.9}, "sites": [["Tl", "2a", 0, 0, 0], ["Tl", "4g", 0, 0.3379, 0], ["Cr", "4h", 0, 0.1666, 0.5], ["Pa", "2d", 0, 0.5, 0.5], ["Se", "4i", 0.2105, 0, 0.6888], ["Se", "8j", 0.2389, 0.3236, 0.6917]], "relaxed_in": "r²SCAN+rVV10", "starting_structure": "a calculated one from the Alexandria database"}, "values": {"band_gap_eV": 0.0, "gap_of_one_spin_eV": 1.46}, "ground_state": {"method": "r²SCAN+rVV10", "program": "dft", "energy_above_hull_meV_per_atom": 21, "band_gap_eV": 0.0, "band_gap_with_spin_orbit_eV": 0.0, "magnetic_order": "ferromagnetic"}, "notes_on_the_results": {"notes": ["It is a half-metal in HSE06: the minority spin has a gap of 1.46 eV, with the Fermi level about 1.3 eV above the gap's lower edge.", "In r²SCAN+rVV10 it is a half-metal too.", "The remaining notes are on the crystal's structure and ground state.", "The ground state's moments on protactinium are the spins alone, without the orbital moments that spin–orbit coupling brings. The real moments on protactinium, and their order, may be quite different, or they may vanish."]}, "run_times": {"this_property": ["HSE06 single point with band energies, 2 runs (12 atoms, 48 k-points, bands at 13 k-points, spin-polarised): 27 to 37 min each on 16 vCPUs (Intel Xeon).", "PBEsol+U single point, 8 runs (12 atoms, 12 k-points, spin-polarised): 16 to 92 s each on 4 vCPUs (Intel Xeon), summing to 4.8 min.", "PBEsol+U search for the lowest filling of the orbitals (12 atoms, 12 k-points, spin-polarised, light settings): 5.7 min on 4 vCPUs (Intel Xeon).", "HSE06 single point with band energies, with its SCF unconverged, 5 runs (12 atoms, 48 k-points, bands at 13 k-points, spin-polarised): 2.7 to 8.0 min each on 16 vCPUs (Intel Xeon), summing to 25 min.", "Together these used 24 vCPU-hours."]}}